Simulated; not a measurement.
{"material": "amorphous SiO₂/largely crystalline HfO₂ with an oxide layer of 50% Gd and 50% La, at 10.9×10¹⁴ cations/cm²", "family": "thinner and thicker dipole layers between amorphous silica and largely crystalline hafnia", "design": {"dopant": "Gd", "codopant": "La", "share": 50, "cations": 12}, "added_cations_1e14_per_cm2": {"Gd": 5.44, "La": 5.44}, "method": "Learned potentials made this structure. NEP89 quenched the two films, and PET-MAD relaxed them, and then, with every mass set to 25 u, melted the middle of the stack at 5000 K, held it at 3200 K for 4.5 ps, cooled it to 1400 K in 9 ps and then to 100 K, and relaxed it. r²SCAN in VASP at 420 eV (PAW, Γ point, dipole correction) then relaxed it for up to 12 steps, towards 0.12 eV/Å. Atoms tagged 0 stayed where the potentials put them, and those tagged 2 moved as one body. A threshold shift is the vacuum step of a blank, which is the same stack with a layer of HfO₂, less this stack's. The learned potential is poor for open 4f shells, so it melted Y in place of Gd, and only the DFT relaxation tells the two apart. There Gd is trivalent, with its 4f electrons held in the core, so their levels are left out of the gap. Our DFT code has no PAW file of Eu, Gd or Yb with 4f in the core, so VASP calculated these cells. The undoped ones are our DFT code's. The blank's layer has as many cations as this one. What HSE06 adds to the blank is taken from a blank with eight. No cell was tested for whether bonds still join the silica to the hafnia.", "check_against_measurements": "At this dose the method failed its check. With La, Al and Y, mean shifts from the blank were 0.37 V off, where predicting no shift gives 0.29, though the three came out in the measured order. From the stack with no layer, which wasn't the check's zero, they were 0.20 V off. The measured values were interpolated or scaled from other doses, and the other elements and quantities are unchecked at this one. Measured with Gd alone, in other stacks: about −0.35 V from a cap of unknown dose, though +0.11 V without the gate's silicon overlayer (Caraveo-Frescas et al., Applied Physics Letters, 2012). Measured with La alone, in other stacks: −55 mV for each 10¹⁴/cm² (Suarez-Segovia et al., IEEE Electron Device Letters), and −0.35 V from a cap of unknown dose (Sato et al., VLSI Symposium 2008).", "limits": "There is no silicon channel, gate metal or fixed charge, and the layer was put at the interface by hand. The potentials have no explicit long-range electrostatics. PET-MAD's energies favour large dipoles more than r²SCAN's do, so it probably exaggerates differences between layers. The slab's free faces can set its gap. The melt's height is fixed by an assumed volume for each oxide, which the added thickness mostly repeats.", "note": "This is one small glass. Its step scatters from glass to glass by 0.6 to 1.2 V, depending on the layer, so only the mean of many is a prediction. A state's shares are of its weight inside VASP's PAW spheres, and another division would give other shares.", "zero_of_the_shifts": "The blank only adds HfO₂ to HfO₂, which should shift nothing, yet its vacuum step lies 0.41 ± 0.05 V from that of the stack with no layer, for an unknown cause. So the zero of these shifts is unsure by about that much, and those from the blank were mostly more negative than the measured ones.", "threshold_shift_of_all_cells_V": {"mean": -0.717, "standard_error": 0.077, "cells": 127, "mean_from_the_stack_with_no_layer": -0.307}, "r2SCAN": {"vacuum_step_hafnia_less_silica_eV": -0.524, "slab_gap_eV": 4.098, "highest_filled_state_shares": {"Si": 0.0, "O": 0.92, "Hf": 0.07, "Gd": 0.0, "La": 0.02}, "lowest_empty_state_shares": {"Si": 0.05, "O": 0.23, "Hf": 0.12, "Gd": 0.22, "La": 0.38}, "threshold_shift_V": -1.196, "largest_force_left_eV_per_angstrom": 0.295, "dopants": {"Gd": {"effective_coordination_number": 5.08, "oxygen_bond_angstrom": 2.268, "share_of_its_oxygens_on_Si": 0.71, "share_of_its_oxygens_on_Hf": 0.21}, "La": {"effective_coordination_number": 5.75, "oxygen_bond_angstrom": 2.438, "share_of_its_oxygens_on_Si": 0.19, "share_of_its_oxygens_on_Hf": 0.77}}, "Si_O_Si_bridges": 41, "oxygens_on_one_Si": 14, "O_O_bonds": 0}, "structure_from_the_learned_potentials": {"cell_angstrom": [10.5, 10.5, 31.0], "elements": "Si O O Si Si O O O O Si O O O Si O Si O Si O O O O Si O Si Si Si Si O O Si O O O Si Si Si Si O O O O Si O O O Si O O O O O O O O Si O O O O O O O O O Si O Si O Si O Si O O O Hf O O Hf O Hf Hf Hf O O Hf Hf O Hf O O O Hf O Hf O O O O O Hf Hf O O Hf O Hf O O O O O O Hf Hf O O Hf O O O O O Hf O Hf O O O Hf O Hf O O O Hf Hf O O Hf O O O O Gd O La O La Gd Gd O Gd O O O O O O La Gd O O La O O O O Gd O La La O O", "tags": "011110101110101011011100011100110011010010000101001111111101111000100001212211212121211222211211112122212211112111122122121122222212211212112121111111111111111111111111111111", "positions_angstrom": [[6.169, 8.598, 8.5], [10.366, 0.3, 12.069], [9.849, 3.208, 9.607], [9.308, 10.074, 11.032], [7.864, 3.062, 14.265], [3.147, 6.063, 6.741], [2.385, 8.952, 13.653], [7.966, 6.501, 5.997], [3.175, 9.34, 11.144], [7.739, 6.008, 15.061], [8.928, 1.951, 13.66], [3.481, 0.656, 8.16], [5.208, 3.665, 10.902], [1.668, 5.991, 7.431], [5.385, 8.435, 9.957], [1.436, 3.488, 6.132], [8.676, 6.454, 16.335], [10.297, 1.041, 13.514], [7.749, 8.847, 8.691], [10.418, 8.189, 19.793], [5.049, 0.691, 10.232], [1.748, 7.263, 11.576], [9.06, 3.06, 6.477], [9.16, 4.525, 7.122], [2.323, 1.757, 8.348], [9.71, 4.198, 10.859], [6.545, 4.142, 11.8], [1.608, 6.13, 10.434], [2.502, 4.258, 5.118], [5.231, 5.897, 5.341], [8.703, 7.768, 9.484], [8.416, 4.562, 14.5], [0.892, 1.212, 8.87], [1.892, 6.64, 8.911], [4.716, 9.69, 10.833], [1.547, 3.386, 12.815], [6.396, 6.218, 6.485], [2.015, 8.171, 15.095], [6.425, 4.864, 7.422], [9.197, 1.808, 7.511], [0.098, 3.576, 12.079], [5.918, 7.503, 7.34], [6.14, 3.351, 6.845], [2.119, 2.193, 6.796], [5.834, 2.175, 7.914], [3.096, 2.85, 9.32], [3.899, 4.96, 5.768], [2.824, 5.058, 10.695], [10.445, 3.09, 5.537], [4.702, 3.563, 6.096], [0.553, 7.529, 14.957], [2.821, 2.838, 11.928], [0.074, 5.547, 10.526], [2.013, 4.618, 13.698], [4.182, 7.26, 12.683], [3.551, 3.608, 10.683], [8.082, 4.235, 11.187], [8.996, 0.736, 9.927], [7.493, 2.953, 5.962], [6.74, 2.966, 12.995], [7.832, 6.992, 10.57], [9.82, 8.739, 10.236], [1.145, 2.018, 13.695], [9.209, 6.753, 8.328], [0.376, 6.528, 6.51], [5.028, 0.92, 8.579], [8.0, 9.736, 11.912], [9.854, 1.72, 8.993], [5.696, 10.062, 8.079], [9.309, 6.097, 6.88], [1.32, 4.409, 7.491], [2.91, 8.167, 12.281], [7.293, 10.043, 24.064], [9.069, 3.426, 22.301], [2.04, 2.307, 25.829], [5.544, 3.679, 24.354], [2.242, 9.308, 16.251], [7.394, 8.547, 19.776], [3.795, 6.262, 25.457], [2.0, 8.347, 22.049], [2.043, 3.677, 24.356], [5.332, 0.237, 19.492], [9.043, 8.929, 24.357], [3.596, 1.107, 19.57], [5.546, 5.117, 25.88], [7.288, 2.026, 21.665], [0.117, 7.574, 21.729], [7.292, 7.517, 23.872], [0.295, 6.264, 25.457], [0.29, 7.516, 23.872], [9.043, 7.558, 25.83], [5.531, 8.646, 22.289], [9.636, 7.131, 18.121], [5.545, 10.367, 25.879], [2.268, 4.91, 20.389], [1.987, 0.858, 21.804], [0.182, 3.127, 20.192], [8.702, 6.362, 21.622], [2.04, 7.557, 25.832], [5.946, 6.618, 20.724], [2.042, 8.928, 24.358], [7.295, 6.264, 25.456], [3.788, 7.516, 23.873], [7.39, 3.7, 20.378], [0.293, 1.014, 25.454], [0.293, 10.041, 24.066], [0.36, 1.954, 21.852], [5.614, 4.879, 18.625], [4.316, 8.867, 19.914], [0.783, 0.421, 19.118], [0.289, 2.265, 23.87], [3.827, 5.596, 21.624], [2.047, 3.469, 22.138], [9.278, 4.675, 20.733], [7.302, 7.856, 21.675], [9.043, 10.367, 25.88], [3.787, 2.265, 23.871], [5.475, 4.673, 20.682], [0.295, 4.793, 24.067], [2.044, 10.366, 25.881], [5.424, 0.949, 21.536], [5.541, 2.308, 25.825], [2.816, 6.8, 19.748], [3.863, 7.611, 21.551], [2.046, 5.116, 25.882], [3.794, 1.014, 25.455], [9.04, 2.308, 25.826], [3.794, 4.792, 24.066], [5.541, 7.558, 25.828], [9.044, 3.679, 24.354], [5.753, 1.778, 17.909], [7.294, 1.015, 25.453], [3.793, 10.041, 24.067], [9.12, 0.986, 21.575], [2.023, 1.909, 16.783], [5.543, 8.929, 24.356], [3.62, 1.961, 21.619], [7.289, 2.268, 23.87], [7.21, 1.088, 19.822], [0.77, 2.233, 18.34], [9.044, 5.117, 25.88], [9.07, 8.826, 22.21], [7.294, 4.794, 24.064], [3.525, 4.427, 15.911], [4.353, 5.583, 14.255], [9.443, 2.203, 17.738], [2.103, 8.942, 18.752], [5.545, 9.55, 17.752], [5.756, 7.401, 18.477], [9.176, 8.753, 15.182], [6.087, 0.457, 16.202], [9.107, 8.928, 17.372], [6.652, 0.569, 13.096], [6.211, 5.79, 15.52], [7.409, 10.041, 14.759], [7.918, 7.212, 13.982], [5.437, 9.585, 12.261], [7.162, 2.471, 15.566], [6.093, 5.45, 12.587], [1.426, 5.251, 16.013], [2.476, 0.65, 15.072], [8.934, 5.345, 18.843], [0.95, 6.944, 17.6], [7.53, 3.458, 17.874], [1.826, 4.145, 18.457], [4.608, 0.818, 14.743], [3.855, 3.518, 20.188], [5.625, 3.406, 22.247], [6.633, 7.613, 12.165], [0.024, 0.009, 14.702], [9.033, 10.291, 19.419], [3.934, 3.187, 17.721], [3.045, 6.955, 15.369], [0.564, 5.689, 21.119]]}, "structure_after_r2SCAN": {"cell_angstrom": [10.5, 10.5, 31.0], "elements": "Si O O Si Si O O O O Si O O O Si O Si O Si O O O O Si O Si Si Si Si O O Si O O O Si Si Si Si O O O O Si O O O Si O O O O O O O O Si O O O O O O O O O Si O Si O Si O Si O O O Hf O O Hf O Hf Hf Hf O O Hf Hf O Hf O O O Hf O Hf O O O O O Hf Hf O O Hf O Hf O O O O O O Hf Hf O O Hf O O O O O Hf O Hf O O O Hf O Hf O O O Hf Hf O O Hf O O O O Gd O La O La Gd Gd O Gd O O O O O O La Gd O O La O O O O Gd O La La O O", "tags": "011110101110101011011100011100110011010010000101001111111101111000100001212211212121211222211211112122212211112111122122121122222212211212112121111111111111111111111111111111", "positions_angstrom": [[6.169, 8.598, 8.5], [10.455, 0.217, 11.989], [9.862, 3.205, 9.593], [9.328, 10.032, 11.006], [7.93, 2.88, 14.204], [3.147, 6.063, 6.741], [2.48, 8.757, 13.731], [7.966, 6.501, 5.997], [3.192, 9.277, 11.213], [7.829, 5.775, 15.092], [8.993, 1.785, 13.596], [3.481, 0.656, 8.16], [5.246, 3.646, 10.873], [1.668, 5.991, 7.431], [5.351, 8.409, 9.92], [1.436, 3.488, 6.132], [8.784, 6.146, 16.364], [10.367, 0.893, 13.46], [7.749, 8.847, 8.691], [10.496, 7.81, 19.832], [5.026, 0.657, 10.232], [1.784, 7.193, 11.602], [9.06, 3.06, 6.477], [9.16, 4.525, 7.122], [2.323, 1.757, 8.348], [9.755, 4.168, 10.87], [6.598, 4.069, 11.79], [1.63, 6.101, 10.432], [2.502, 4.258, 5.118], [5.231, 5.897, 5.341], [8.687, 7.75, 9.485], [8.498, 4.354, 14.489], [0.892, 1.212, 8.87], [1.892, 6.64, 8.911], [4.717, 9.646, 10.834], [1.596, 3.282, 12.822], [6.396, 6.218, 6.485], [2.128, 7.935, 15.159], [6.425, 4.864, 7.422], [9.197, 1.808, 7.511], [0.17, 3.516, 12.057], [5.918, 7.503, 7.34], [6.14, 3.351, 6.845], [2.119, 2.193, 6.796], [5.834, 2.175, 7.914], [3.116, 2.849, 9.299], [3.899, 4.96, 5.768], [2.847, 5.026, 10.67], [10.445, 3.09, 5.537], [4.702, 3.563, 6.096], [0.689, 7.258, 14.972], [2.881, 2.79, 11.909], [0.098, 5.522, 10.529], [2.084, 4.473, 13.749], [4.248, 7.138, 12.682], [3.589, 3.587, 10.668], [8.136, 4.196, 11.196], [9.014, 0.708, 9.911], [7.493, 2.953, 5.962], [6.804, 2.856, 12.932], [7.799, 6.952, 10.541], [9.829, 8.69, 10.214], [1.197, 1.889, 13.656], [9.209, 6.753, 8.328], [0.376, 6.528, 6.51], [5.028, 0.92, 8.579], [8.037, 9.694, 11.9], [9.854, 1.72, 8.993], [5.696, 10.062, 8.079], [9.309, 6.097, 6.88], [1.32, 4.409, 7.491], [2.974, 8.053, 12.31], [7.29, 9.562, 24.004], [9.049, 2.994, 22.246], [2.036, 1.826, 25.769], [5.54, 3.198, 24.294], [2.29, 9.088, 16.304], [7.634, 7.764, 19.657], [3.792, 5.781, 25.397], [2.012, 7.873, 22.021], [2.04, 3.196, 24.296], [5.28, -0.17, 19.51], [9.039, 8.448, 24.297], [3.519, 0.653, 19.485], [5.543, 4.636, 25.82], [7.276, 1.594, 21.635], [0.13, 7.093, 21.715], [7.288, 7.036, 23.812], [0.292, 5.783, 25.397], [0.287, 7.035, 23.812], [9.04, 7.077, 25.77], [5.573, 8.181, 22.233], [9.564, 6.837, 18.18], [5.542, 9.886, 25.819], [2.285, 4.52, 20.351], [1.941, 0.423, 21.743], [0.149, 2.727, 20.14], [8.737, 5.861, 21.676], [2.037, 7.076, 25.772], [5.912, 6.147, 20.739], [2.039, 8.447, 24.298], [7.292, 5.782, 25.396], [3.785, 7.035, 23.813], [7.386, 3.225, 20.283], [0.29, 0.533, 25.394], [0.29, 9.56, 24.006], [0.342, 1.552, 21.803], [5.573, 4.5, 18.601], [4.346, 8.473, 19.923], [0.669, 0.098, 19.035], [0.286, 1.784, 23.81], [3.813, 5.14, 21.597], [2.02, 3.025, 22.093], [9.258, 4.231, 20.676], [7.329, 7.316, 21.641], [9.04, 9.886, 25.82], [3.783, 1.784, 23.811], [5.464, 4.213, 20.638], [0.292, 4.312, 24.007], [2.041, 9.885, 25.821], [5.328, 0.573, 21.511], [5.537, 1.827, 25.765], [2.881, 6.388, 19.721], [3.889, 7.152, 21.528], [2.043, 4.634, 25.822], [3.79, 0.533, 25.395], [9.037, 1.827, 25.766], [3.79, 4.311, 24.006], [5.538, 7.077, 25.768], [9.04, 3.198, 24.294], [5.86, 1.477, 17.99], [7.291, 0.534, 25.393], [3.789, 9.56, 24.007], [9.116, 0.58, 21.61], [2.018, 1.619, 16.766], [5.539, 8.448, 24.296], [3.555, 1.532, 21.587], [7.286, 1.787, 23.81], [7.178, 0.46, 19.943], [0.725, 1.916, 18.278], [9.041, 4.636, 25.82], [9.056, 8.357, 22.14], [7.291, 4.313, 24.004], [3.61, 4.157, 15.969], [4.41, 5.353, 14.301], [9.484, 2.163, 17.526], [2.096, 8.649, 18.802], [5.632, 9.17, 17.797], [5.708, 6.954, 18.456], [9.316, 8.53, 15.206], [6.247, 0.105, 16.294], [9.131, 8.651, 17.392], [6.649, 0.468, 13.198], [6.32, 5.515, 15.607], [7.477, 9.733, 14.714], [7.991, 6.994, 14.038], [5.458, 9.511, 12.246], [7.168, 2.209, 15.432], [6.161, 5.342, 12.63], [1.508, 5.021, 16.128], [2.535, 0.42, 15.031], [8.899, 5.021, 18.852], [0.896, 6.664, 17.647], [7.519, 3.307, 17.699], [1.83, 3.791, 18.435], [4.723, 0.568, 14.842], [3.839, 3.078, 20.161], [5.656, 2.99, 22.206], [6.686, 7.544, 12.249], [0.097, -0.174, 14.618], [9.044, 9.788, 19.584], [3.94, 2.759, 17.716], [3.192, 6.757, 15.473], [0.561, 5.251, 21.037]]}, "run_times": ["melt and quench of 2 cells with the learned potential PET-MAD, 64 runs (174 atoms): 2,532 to 4,941 s each on 4 vCPUs (AMD EPYC, Intel Xeon).", "r²SCAN relaxation in VASP, 127 runs (174 atoms): 2,236 to 8,205 s each on 16 vCPUs (AMD EPYC, Intel Xeon).", "HSE06 single point in VASP, 4 runs (174 atoms): 1,864 to 2,504 s each on 16 vCPUs (AMD EPYC, Intel Xeon)."]}